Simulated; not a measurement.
{"formula": "FrCeS2", "space_group": "P6_3/mmc", "property": "relaxed structure and formation energy", "method": {"name": "r²SCAN+rVV10", "program": "dft", "known_error": "On compounds with a large volume per atom in our tests, it missed measured formation enthalpies by 0.06 eV per atom and volumes by 1.7% on average."}, "notes": ["A learned potential took the relaxation's first steps, and DFT finished it. No distortion of lower symmetry was looked for, except any that an order of spins or orbitals brings, so the crystal may be unstable against one.", "The values with spin–orbit coupling rest on a further run, with no atom moved and the spins started along c. All the others leave it out.", "The hull is built from a list of measured and predicted phases of these elements, in the same method. Most of those were relaxed by a learned potential and then loosely by DFT, which in a few left the potential's cell as it was.", "The formation energy is relative to bcc Fr (a calculated form, as the solid has never been made), fcc Ce and orthorhombic S₈.", "Nearly all the compounds of Fr from which the hull is built are copies of like elements' compounds, so a missing competing phase is likelier than usual.", "r²SCAN leaves the 4f electron of trivalent Ce at the Fermi level, which can make an insulator a metal. A partly filled 4f shell has several states in r²SCAN, and a calculation can end in one that is up to 0.1 eV per atom above the lowest.", "Francium has no stable isotope, so this crystal is radioactive.", "Beside the open 4f shell of trivalent Ce, Eu or Yb, the gap in r²SCAN+rVV10 usually opens at the 4f levels, and was 4 to 8 times too narrow in our tests on five oxides.", "r²SCAN+rVV10 can choose the wrong magnetic order, or give one to a crystal that really has none.", "The moment on Ce is the spin alone, without the orbital moment, which opposes the spin and is usually larger."], "caution": "Some of these results are doubtful; see the notes after them.", "values": {"formation_energy_eV_per_atom": -2.086, "energy_above_hull_meV_per_atom": 0, "band_gap_eV": 0.69, "gap_is_direct": false, "least_direct_gap_eV": 0.71, "density_g_per_cm3": 5.5, "volume_Å3_per_atom": 32.22, "magnetic_order": "ferromagnetic", "kind_of_order_is_decided_in_this_method": false, "net_moment_μB_per_formula_unit": 1.0, "formation_energy_with_spin_orbit_eV_per_atom": -2.087, "band_gap_with_spin_orbit_eV": 0.66, "dimensions_of_bonding": 3, "is_polar": false, "nearest_neighbours_Å": {"Ce–S": 2.88, "Fr–S": 3.57}, "neighbours": {"Fr": "6 S at 3.57 Å [FrS₆ trigonal prism]", "Ce": "6 S at 2.88 Å [CeS₆ octahedron, angles 85 to 95°]", "S": "3 Ce at 2.88 Å and 3 Fr at 3.57 Å"}, "lowest_mixture_of_other_formulas": [{"formula": "Ce2S3", "space_group": "Pnma", "share_of_atoms": 0.625, "formation_energy_eV_per_atom": -2.417, "structure_is_from": "the Materials Project"}, {"formula": "Fr2S", "space_group": "Pnma", "share_of_atoms": 0.375, "formation_energy_eV_per_atom": -1.187, "structure_is_by_analogy": true}], "energy_above_that_mixture_meV_per_atom": -131}, "structure": {"cell": {"a": 4.269, "c": 16.335}, "sites": [["Fr", "2c", "1/3", "2/3", 0.25], ["Ce", "2a", 0, 0, 0], ["S", "4f", "1/3", "2/3", 0.5917]], "relaxed_in": "r²SCAN+rVV10", "before_relaxation": {"source": "a guess, made by putting other elements into another crystal's structure, with its cell estimated from like compounds, by learned potentials and a fit to DFT's volumes", "space_group": "P6_3/mmc", "cell": {"a": 4.315, "c": 16.335}, "sites": [["Fr", "2c", "1/3", "2/3", 0.25], ["Ce", "2a", 0, 0, 0], ["S", "4f", "1/3", "2/3", 0.5934]]}}, "notes_on_the_results": {"notes": ["Another state ties with parallel spins, which are shown by convention.", "The lowest orders that were compared lie within 1 meV per magnetic atom of each other, so in this method the crystal would order only below about 10 K, if at all, unless other pairs of spins couple more strongly.", "Through its 6 S, Ce shares edges with 6 Ce. That count leaves out Fr.", "Another structure of this formula, one built by analogy with a form of CsCeS₂, in space group R-3m, lies 2 meV per atom above the crystal, which counts as a tie, and has nearly the same volume.", "The relaxed crystal is itself among the listed phases, one built by analogy with a form of CsNdS₂.", "The magnetic order is undecided, since the lowest states are too close to rank with confidence.", "The gap depends on the order: in r²SCAN+rVV10 and on the same k-points, another state, with opposed spins and no net moment, has a gap that is 0.08 eV wider.", "The band gap is indirect, from K to M. Both edges of the gap belong to the majority spin. The least direct gap within one spin lies at M."]}, "run_times": {"relaxation_and_ground_state": ["The learned potential PET-MAD, first guess at the structure, which DFT may not use (8 atoms): 11 s on 4 vCPUs (AMD EPYC).", "r²SCAN+rVV10 single point, 7 runs: from 17 s (8 atoms, 72 k-points, light settings) to 2.6 min (8 atoms, 243 k-points, spin-polarised) on 4 vCPUs (Intel Xeon), summing to 8.2 min.", "r²SCAN+rVV10 single point, 8 runs (spin-polarised): from 28 s (16 atoms, 36 k-points, light settings) to 7.0 min (32 atoms, 108 k-points) on 16 vCPUs (Intel Xeon), summing to 12 min.", "r²SCAN+rVV10 relaxation (8 atoms, 98 k-points, spin-polarised, 5 steps): 63 s on 16 vCPUs (Intel Xeon).", "r²SCAN+rVV10 single point with band energies, 2 runs (8 atoms, 432 k-points, spin-polarised): 70 s (bands at 26 k-points) and 84 s (bands at 79 k-points) on 16 vCPUs (Intel Xeon).", "r²SCAN+rVV10 single point with band energies (8 atoms, 72 k-points, bands at 12 k-points, spin-polarised): 2.4 min on 4 vCPUs (Intel Xeon).", "r²SCAN+rVV10+SOC single point with band energies (8 atoms, 72 k-points, bands at 12 k-points): 57 s on 16 vCPUs (AMD EPYC).", "Together these used 5.1 vCPU-hours."]}}